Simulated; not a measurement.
{"formula": "BaMnO3", "space_group": "P6_3/mmc", "property": "the gap and the moments in HISS, a hybrid with two range separations", "method": {"name": "a middle-range hybrid, starting from the crystal as relaxed in r²SCAN+U (U = 1.7 eV on Mn)", "program": "dft", "run_in": "HISS", "in_general": "HISS has exact exchange only at middle range (Lucero et al., 2012). Spin–orbit coupling and zero-point motion are left out. Allowing for those, in our tests it usually beat HSE06 in main-group semiconductors above 1.5 eV (tetrahedral ones mostly within 0.3), copper and silver halides, and wide-gap ionic crystals, though there it stays too narrow. Narrower gaps were too wide, and transition-metal oxides' by up to 3 eV. The DFT code gives the levels and the moments, and our own scripts find the band edges among them.", "caveats": ["The authors of HISS fitted its three parameters partly to the band gaps of a small set of solids, and this crystal may have been among them."]}, "notes": ["The DFT code calculated the crystal as relaxed in r²SCAN+U, with no atom moved and in its magnetic order, in HISS, which has exact exchange only at middle range, on PBE: at most 36%, where two electrons are 0.8 Å apart, and none where they meet or are far apart."], "values": {"band_gap_by_HISS_in_eV": 4.56, "excess_of_the_least_direct_gap_over_the_band_gap_by_HISS_in_eV": 0}, "structure": {"cell": {"a": 5.715, "c": 4.842}, "sites": [["Ba", "2c", "1/3", "2/3", 0.25], ["Mn", "2a", 0, 0, 0], ["O", "6h", 0.8517, 0.7034, 0.25]], "relaxed_in": "r²SCAN+U (U = 1.7 eV on Mn)", "starting_structure": "a calculated one from the Materials Project"}, "notes_on_the_results": {"notes": ["Band gap (HISS): 4.56 eV, direct. That is in the zone of the magnetic cell, which is twice as large as the crystal's primitive cell and folds its bands. r²SCAN+U's own gap is 2.75 eV, and direct.", "Moments in HISS: Mn 2.63 (2.54 before) μB, with a net moment of 0.00 μB per formula unit."]}, "run_times": {"this_calculation": ["HISS single point (20 atoms, 32 k-points, spin-polarised): 3.3 min on 16 vCPUs (Intel Xeon)."]}}